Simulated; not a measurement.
{"formula": "Er2(SeO3)3", "space_group": "P-1", "property": "effective masses", "method": {"name": "r²SCAN without spin–orbit coupling or phonons, as the bare bands' conductivity masses, averaged over each edge's carriers at 300 K", "program": "Our DFT code and BoltzTraP2 26.3.1"}, "notes": ["A carrier's mass is the harmonic mean over directions.", "The distance to the next band is the least at one k-point, among the states within 0.1 eV of the edge.", "Real 4f levels, which are left out, can lie within the gap, and then take the place of a band edge.", "Coordinates of k are in the reciprocal axes of the conventional cell.", "The remaining notes are on the crystal's structure and ground state.", "Er is calculated as trivalent, with its 4f electrons held in the core, so their moment and levels are left out. Its PAW file is pslibrary's, regenerated with an added f projector that was set by agreement with VASP.", "The gap in r²SCAN is usually too narrow, but the 4f levels that are left out, above all Pr's and Tb's, can really lie inside a wide gap, and make the real one narrower still."], "caution": "Some of these results are doubtful; see the notes after them.", "structure": {"cell": {"a": 6.954, "b": 8.012, "c": 8.899, "alpha": 71.43, "beta": 70.02, "gamma": 66.15}, "sites": [["Er", "2i", 0.1652, 0.2739, 0.4099], ["Er", "2i", 0.2419, 0.7376, 0.7953], ["Se", "2i", 0.0733, 0.2235, 0.8027], ["Se", "2i", 0.3531, 0.2514, 0.0343], ["Se", "2i", 0.3869, 0.7624, 0.4105], ["O", "2i", 0.0176, 0.5941, 0.3498], ["O", "2i", 0.0919, 0.2886, 0.1513], ["O", "2i", 0.1387, 0.0572, 0.694], ["O", "2i", 0.15, 0.7938, 0.0501], ["O", "2i", 0.1559, 0.7497, 0.5604], ["O", "2i", 0.3294, 0.4378, 0.8809], ["O", "2i", 0.3427, 0.9904, 0.3461], ["O", "2i", 0.4327, 0.3085, 0.1679], ["O", "2i", 0.4651, 0.2936, 0.4486]], "relaxed_in": "r²SCAN", "starting_structure": "a measured one from the Crystallography Open Database"}, "values": {"electron_mass_mₑ": 1.9, "electron_masses_by_direction_mₑ": {"at 23° from [11−1]": 1.3, "at 21° from [1−11]": 1.9, "at 2° from [011]": 4.0}, "electron_density_of_states_mass_mₑ": 2.0, "effective_density_of_conduction_states_at_300_K_per_cm3": 7.3e+19, "conduction_bottom_at": "zone-boundary point k = (0, 0, 0.5)", "distance_to_the_next_conduction_band_eV": 0.2, "hole_mass_mₑ": 3.6, "hole_masses_by_direction_mₑ": {"at 16° from [1−10]": 1.9, "at 22° from a": 5.2, "at 13° from c": 7.7}, "hole_density_of_states_mass_mₑ": 4.9, "effective_density_of_valence_states_at_300_K_per_cm3": 2.7e+20, "valence_top_at": "near k = (0.14, 0.1, −0.29)", "distance_to_the_next_valence_band_eV": 0.04}, "ground_state": {"method": "r²SCAN", "program": "our DFT code", "energy_above_hull_meV_per_atom": 0, "magnetic_order_without_4f_moments": "none"}, "notes_on_the_results": {"on_the_method": {"known_error": "We have no test on bands as narrow as its holes', whose masses depend strongly on the functional, and whose real carriers often hop as small polarons."}}, "run_times": {"this_property": ["Our DFT code, r²SCAN single point with band energies, 6 runs (28 atoms, 24 k-points): from 8 s (bands at 1 k-point) to 59 s (bands at 320 k-points) on 16 vCPUs (AMD EPYC), summing to 3.6 min.", "BoltzTraP2, band interpolation and Boltzmann transport (28 atoms, 9 bands, 587 irreducible k-points): 8 s on 4 vCPUs (Intel Xeon).", "Together these used 58 vCPU-minutes."]}}